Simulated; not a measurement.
{"material": "amorphous Ta₅₂Lu₂₉Al₁₉ oxide", "family": "amorphous high-κ oxides", "design": {"base": "Ta", "second": "Al", "second_percent": 19, "third": "Lu", "third_percent": 29, "fourth": null, "fourth_percent": 0, "nitrogen": 0}, "nominal_atomic_percent": {"Al": 6.29, "Lu": 9.6, "O": 66.89, "Ta": 17.22}, "method": "One cell of this glass, which learned potentials quenched from the melt and DFT then relaxed. One cell's values scatter about the glass's. Springs kept the hot anions from pairing. So fast a quench leaves more disorder than a real glass has, and the composition may really crystallise or unmix. VASP then calculated the cells in r²SCAN+rVV10 at one k-point, without spin. A cell counts as relaxed if no force is over 0.15 eV/Å. A learned potential proposes how the ions follow a strain or a field, and directions in which it slides are pinned. That can leave one cell's modulus a fifth too high. The moduli are Voigt's averages, an upper bound. Neighbours are counted within 1.32 times the cation's usual distance to its three nearest anions, and their means are over the cations. The mean bond length averages each kind of bond's median. The formation energy is from the elements' crystals and molecules, whose runs had their own cutoff and k-meshes, with no correction. The electrons' responses are plain r²SCAN's. The spectrum is of independent electrons on a finer mesh, with the empty bands raised by HSE06's shift. Tauc's line is fitted where α is 30,000 to 200,000 per cm, and no gap is given where it ends well below the cells' lowest transitions. The index is at 633 nm, from ε∞ in a finite field, with that spectrum's dispersion.", "check_against_measurements": {"summary": "Against measurements on dense films and bulk glasses of oxides and oxynitrides, this method's mean error, and its root-mean-square error in a change, were: density 1% low and 5% (45 cases); Young's modulus 18% low and 21% (29 cases); index 1% high and 3% (34 cases); dielectric constant κ 3% low and 37% (76 cases); Tauc gap 13% low and 23% (31 cases, and 1 with no value). Over amorphous materials of all sorts, they were 1% high and 2% for 50 bond lengths, and 1% high and 13% for 53 coordination numbers. No formation energy or thermal conductivity was compared.", "properties": {"density": {"bar": "met", "least_change_taken_as_resolved": "12%"}, "Young's modulus": {"bar": "missed, with an error in a change of 21% (23% among films), against a bar of 11% and 64% for predicting no change", "least_change_taken_as_resolved": "26%"}, "refractive index": {"bar": "missed, with an error in a change of 4.1% among films, against a bar of 3.5% and 19% for predicting no change", "least_change_taken_as_resolved": "7%"}, "dielectric constant κ": {"bar": "missed, with an error in a change of 37% (45% among films), against a bar of 15% and 90% for predicting no change", "least_change_taken_as_resolved": "57%"}, "Tauc gap": {"bar": "missed, with an error in a change of 23%, against a bar of 9% and 39% for predicting no change", "least_change_taken_as_resolved": "26%"}, "mean bond length": {"bar": "missed, with an error in a change of 2.7% among films, against a bar of 2% and 22% for predicting no change", "least_change_taken_as_resolved": "4%"}, "mean coordination number": {"bar": "missed, with an error in a change of 13% (15% among films), against a bar of 10% and 69% for predicting no change", "least_change_taken_as_resolved": "17%"}}}, "atoms_in_the_cell": {"Al": 7, "Lu": 10, "O": 68, "Ta": 17}, "density_g_per_cm3": 7.616, "youngs_modulus_gpa": 95.933, "mean_coordination": 5.824, "mean_bond_length_angstrom": 2.051, "formation_energy_ev_per_atom": -3.266, "static_dielectric_constant": 14.249, "refractive_index": 1.994, "tauc_gap_ev": 4.865, "bulk_modulus_gpa": 83.201, "shear_modulus_gpa": 36.677, "electronic_dielectric_constant": 3.847, "hse06_gap_between_levels_at_gamma_ev": 4.862, "failures": [], "structure_from_the_learned_potential": {"cubic_cell_side_angstrom": 11.158, "positions_angstrom": {"Al": [[2.062, 7.279, 8.778], [10.993, 5.821, 8.608], [7.727, 4.131, 4.898], [9.603, 5.784, 5.597], [3.264, 9.414, 6.906], [8.873, 1.557, 6.421], [1.776, 9.383, 2.138]], "Lu": [[10.028, 0.755, 3.184], [3.921, 10.812, 4.071], [2.016, 4.491, 10.7], [1.028, 10.97, 9.328], [7.686, 6.887, 7.639], [5.569, 8.323, 1.436], [4.829, 4.373, 2.188], [4.546, 6.985, 5.987], [3.753, 0.949, 0.933], [10.116, 5.389, 2.434]], "O": [[3.224, 7.86, 7.615], [8.298, 5.208, 1.322], [10.57, 10.434, 7.846], [10.176, 6.834, 4.136], [5.649, 9.711, 3.256], [3.21, 3.613, 3.85], [2.911, 2.906, 1.257], [7.235, 6.088, 9.668], [2.424, 3.631, 7.309], [1.946, 10.373, 7.415], [6.075, 3.499, 0.694], [1.312, 8.071, 3.352], [2.768, 10.837, 2.242], [0.549, 2.13, 3.097], [0.923, 8.772, 9.158], [10.149, 0.78, 5.403], [0.985, 6.477, 10.172], [0.026, 10.079, 2.877], [3.228, 2.974, 9.704], [3.277, 5.928, 9.397], [5.62, 7.127, 7.977], [0.488, 4.215, 9.066], [0.405, 4.103, 1.069], [5.566, 6.096, 0.435], [3.318, 8.18, 2.013], [4.975, 1.447, 2.699], [5.341, 0.959, 5.301], [9.899, 7.096, 9.182], [10.393, 5.045, 7.06], [0.952, 1.469, 7.512], [7.874, 5.342, 6.148], [6.396, 10.594, 9.097], [6.555, 7.547, 5.479], [6.414, 3.72, 3.71], [2.917, 5.425, 1.494], [8.36, 0.523, 10.505], [7.14, 8.797, 11.038], [7.82, 0.803, 3.313], [8.933, 9.383, 4.1], [10.468, 7.18, 1.288], [9.501, 7.454, 6.475], [3.804, 9.063, 5.305], [9.882, 9.472, 10.547], [7.813, 0.719, 7.494], [0.0, 1.421, 10.302], [3.099, 11.075, 10.118], [0.842, 3.678, 5.53], [7.712, 2.446, 5.432], [4.357, 4.696, 6.408], [9.52, 1.96, 1.488], [0.754, 6.961, 7.586], [9.309, 4.514, 4.257], [1.187, 9.133, 0.513], [5.188, 10.552, 0.392], [4.499, 6.22, 3.468], [8.468, 8.91, 8.294], [4.509, 10.304, 7.782], [5.432, 4.485, 9.161], [9.78, 2.551, 7.482], [8.596, 3.546, 10.263], [2.571, 6.261, 5.129], [1.129, 5.238, 3.296], [0.16, 9.223, 5.806], [1.962, 0.285, 4.95], [5.092, 1.884, 7.734], [4.458, 8.23, 10.283], [7.115, 7.689, 2.744], [6.692, 10.084, 5.88]], "Ta": [[2.644, 4.423, 5.462], [0.289, 3.331, 7.347], [9.482, 1.954, 10.851], [4.662, 10.037, 9.843], [11.067, 7.996, 10.934], [4.194, 3.416, 8.202], [6.397, 1.755, 3.9], [8.088, 9.844, 9.927], [7.051, 8.819, 4.207], [1.541, 3.506, 2.474], [0.689, 0.081, 6.221], [10.701, 8.639, 4.121], [10.488, 8.514, 7.75], [7.283, 4.701, 11.089], [6.101, 0.172, 7.086], [2.725, 6.62, 2.981], [5.16, 6.381, 9.661]]}}, "structure_relaxed_by_dft": {"cubic_cell_side_angstrom": 10.999, "positions_angstrom": {"Al": [[2.118, 7.048, 8.707], [10.848, 5.696, 8.489], [7.471, 4.006, 4.973], [9.411, 5.645, 5.404], [3.385, 9.311, 6.959], [8.749, 1.455, 6.363], [1.552, 9.252, 2.065]], "Lu": [[9.795, 0.571, 3.171], [3.684, 10.698, 4.03], [1.891, 4.243, 10.598], [1.314, 10.763, 9.429], [7.691, 6.919, 7.658], [5.177, 7.916, 1.644], [4.716, 4.209, 2.186], [4.556, 6.929, 5.854], [3.842, 0.937, 0.862], [9.703, 5.148, 2.285]], "O": [[3.345, 7.772, 7.705], [7.729, 4.915, 1.56], [10.539, 10.365, 7.932], [9.665, 6.675, 3.807], [5.274, 9.432, 3.236], [3.086, 3.607, 3.812], [2.796, 2.778, 1.323], [7.149, 6.061, 9.764], [2.279, 3.846, 7.423], [2.119, 10.347, 7.406], [5.801, 3.098, 0.678], [1.12, 7.833, 3.374], [2.662, 10.643, 2.114], [0.438, 2.001, 3.127], [0.965, 8.572, 9.001], [10.048, 0.792, 5.393], [0.96, 6.313, 10.008], [10.984, 9.808, 2.9], [3.235, 2.795, 9.676], [3.333, 5.616, 9.248], [5.599, 6.711, 7.801], [0.222, 4.037, 9.083], [0.166, 3.809, 1.02], [5.334, 5.772, 0.574], [2.949, 7.976, 1.86], [4.809, 1.3, 2.787], [4.727, 1.174, 5.447], [9.727, 7.0, 8.869], [10.182, 4.965, 6.932], [1.004, 1.526, 7.542], [7.68, 5.408, 6.026], [6.423, 0.273, 9.16], [6.512, 7.881, 5.548], [6.167, 3.551, 3.833], [2.688, 5.242, 1.481], [9.022, 0.798, 9.793], [6.889, 8.877, 9.36], [7.662, 0.941, 3.139], [8.834, 9.467, 4.099], [10.143, 6.894, 1.055], [9.745, 7.35, 6.024], [3.653, 8.917, 5.307], [9.398, 9.213, 10.218], [7.839, 0.279, 7.258], [0.682, 1.558, 10.424], [3.457, 10.766, 9.951], [0.854, 3.51, 5.477], [7.373, 2.33, 5.673], [4.331, 4.622, 6.362], [9.471, 1.622, 1.345], [0.892, 6.726, 7.451], [9.079, 4.236, 4.268], [0.896, 9.169, 0.414], [5.451, 10.253, 0.626], [4.401, 6.301, 3.313], [8.664, 8.883, 7.563], [4.875, 10.076, 7.564], [5.543, 4.316, 9.28], [9.528, 2.472, 7.485], [8.604, 3.583, 10.299], [2.506, 6.152, 5.054], [0.884, 5.125, 3.233], [0.33, 9.182, 5.777], [1.863, 0.464, 4.873], [5.108, 2.108, 7.713], [4.615, 8.041, 10.34], [7.083, 7.779, 2.682], [6.571, 10.779, 5.161]], "Ta": [[2.609, 4.347, 5.501], [0.198, 3.261, 7.28], [9.916, 2.171, 10.71], [5.206, 9.904, 9.851], [10.706, 7.893, 10.651], [4.118, 3.586, 8.278], [6.202, 1.559, 4.02], [8.251, 10.223, 8.97], [6.909, 8.959, 4.097], [1.412, 3.37, 2.522], [0.742, 0.153, 6.239], [10.408, 8.362, 4.203], [10.582, 8.422, 7.5], [7.012, 4.374, 10.966], [5.889, 0.538, 6.945], [2.487, 6.45, 2.952], [5.189, 6.338, 9.614]]}}, "run_times": ["melt and quench on the learned potential PET-MAD-S 1.6 (with VASP's single points, to correct its pressure), 6 runs (97 to 103 atoms): 3,366 to 5,742 s each on 4 vCPUs (Intel Xeon).", "r²SCAN+rVV10 relaxation in VASP, 6 runs (97 to 103 atoms): 1,863 to 8,209 s each on 16 vCPUs (AMD EPYC, Intel Xeon).", "r²SCAN response to a field in VASP, 3 runs (97 to 102 atoms): 3,034 to 3,993 s each on 16 vCPUs (AMD EPYC).", "r²SCAN+rVV10 force constants in VASP, 3 runs (97 to 102 atoms): 958 to 1,068 s each on 16 vCPUs (AMD EPYC).", "r²SCAN+rVV10 elastic constants in VASP, with no result: 2,028 s on 16 vCPUs (AMD EPYC).", "HSE06 levels in VASP, 3 runs (97 to 102 atoms): 479 to 577 s each on 16 vCPUs (AMD EPYC).", "r²SCAN optical spectrum in VASP, 3 runs (97 to 102 atoms): 787 to 1,409 s each on 16 vCPUs (AMD EPYC).", "r²SCAN+rVV10 elastic constants in VASP, 4 runs (97 to 103 atoms): 1,235 to 1,750 s each on 16 vCPUs (AMD EPYC, Intel Xeon)."]}